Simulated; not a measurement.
{"material": "monolayer BiOBr on Nb(110)", "family": "contacts to monolayer semiconductors", "design": {"channel": "BiOBr", "contact": "Nb", "face": null}, "system": "monolayer BiOBr on Nb(110)", "channel": "BiOBr", "contact": "Nb", "contact_structure": "bcc", "contact_face": "(110)", "method": "One unstrained sheet on a slab of the contact, relaxed in r²SCAN+rVV10 by our DFT code, with 0.1 eV of Gaussian smearing, from a structure that the learned potential PET-MAD had chosen and relaxed. The Fermi level and the electrostatic potential are from r²SCAN+rVV10 single points in our DFT code. The work of separation is from r²SCAN+rVV10 single points on the whole and its two parts, in our DFT code. The free sheet's HSE06 band edges, from our DFT code, with spin–orbit shifts from HSE06 runs with and without the coupling in our DFT code, are placed by the electrostatic potential at the sheet's innermost atoms. The values are the cells' weighted mean. The check against measurements used spin–orbit shifts from r²SCAN+rVV10 in VASP, and wasn't repeated with the shifts that are used here.", "check_against_measurements": {"summary": "Against published spectra of 18 monolayers on clean conductors (such as those of Bruix et al.), hole barriers were 0.20 eV off (root mean square, and 0.64 at worst), and the change from one channel to another 0.13 eV off, while three monolayer transistors' electron barriers (Xing et al. and Liu et al.) were 0.16 to 0.63 eV under the calculated ones. The change from one contact to another is much less sure: in those spectra it was 0.23 eV off, no better than predicting no change (0.20), and in devices, mostly of thicker flakes that were calculated as one sheet, it was 0.34 eV off against 0.42, a gain that rests on one laboratory's series, with only 5 of 14 large calculated changes measured at half their size or more. One more measured contact gave no result, as its relaxation didn't settle. A later comparison, with one spectrum each of MoSSe, WSSe, PtTe₂, phosphorene, arsenene and PbI₂ (such as that of Sakano et al.), was worse: their hole barriers were 0.38 eV off (0.73 for phosphorene), and a change of channel 0.41 eV, against 0.73 for predicting none. Beyond those, only the dichalcogenides of Mo and W, PtSe₂, InSe and GaSe were compared. The other properties, the metallic compounds and most of the other contacts weren't.", "properties": {"electron barrier": {"bar": "missed, with an error of 0.23 eV in a change of contact in spectra, against 0.20 for predicting no change, though it met the bar in devices and, over all the spectra, for a change of channel", "least_change_taken_as_resolved": "0.45 eV"}, "hole barrier": {"bar": "missed, with an error of 0.23 eV in a change of contact in spectra, against 0.20 for predicting no change, though it met the bar in devices and, over all the spectra, for a change of channel", "least_change_taken_as_resolved": "0.45 eV"}}, "failed": {"a barrier's change between two contacts, against spectra": "an error in a change of 0.23 eV, against a bar of 0.40 and 0.20 for predicting no change, though it beat that against devices"}}, "limits": "This is an ideal, clean and static contact to an undoped sheet, unlike a metal that is evaporated straight onto one. The free sheet's edges are moved rigidly, which leaves out the contact's screening of the gap and the mixing of their states. Barriers read from transistors can be far lower. Only pure Fe, Co and Ni have spin, and no charge density wave is looked for, though a contact's free top layer can relax into one. The sheet can shift one thin slab's work function by up to about 0.3 eV.", "caution": "Some of these results are doubtful; see the notes after them.", "definitions": "The electron barrier is the sheet's conduction edge less the Fermi level, and the hole barrier the Fermi level less its valence edge. The spacing is between the two facing planes of atoms. The work of separation parts the two without letting either relax.", "free_sheet": {"structure": "matlockite type", "lattice_A": [3.898, 3.898], "ionisation_energy_eV": 7.879, "electron_affinity_eV": 4.886}, "values": {"electron_barrier_eV": -0.755, "hole_barrier_eV": 3.749, "work_function_of_slab_underside_eV": 4.686, "vacuum_level_change_on_adding_sheet_eV": -0.471, "rigid_work_of_separation_J_per_m2": 0.7, "spacing_between_outer_planes_A": 2.737}, "cells": [{"contact_thickness": "4 planes", "contact_strains": [0.0247, -0.0339], "area_A2": 45.59, "weight": 0.5, "values": {"electron_barrier_eV": -0.759, "hole_barrier_eV": 3.752, "work_function_of_slab_underside_eV": 4.688, "vacuum_level_change_on_adding_sheet_eV": -0.476, "rigid_work_of_separation_J_per_m2": 0.704, "spacing_between_outer_planes_A": 2.739}, "largest_force_eV_per_A": 0.023, "structure_from_learned_potential": {"cell_A": [[3.898, 3.898, 0.0], [-7.797, 3.898, 0.0], [0.0, 0.0, 29.597]], "symbols": ["Bi", "Br", "Bi", "O", "O", "Br", "Bi", "Br", "Bi", "O", "O", "Br", "Bi", "Br", "Bi", "O", "O", "Br", "Nb", "Nb", "Nb", "Nb", "Nb", "Nb", "Nb", "Nb", "Nb", "Nb", "Nb", "Nb", "Nb", "Nb", "Nb", "Nb", "Nb", "Nb", "Nb", "Nb", "Nb", "Nb", "Nb", "Nb"], "positions_A": [[-8.136, 11.372, 21.001], [-6.185, 13.316, 22.597], [-6.186, 13.322, 18.511], [-8.127, 13.315, 19.711], [-6.193, 11.373, 19.709], [-8.129, 11.373, 16.63], [-4.241, 7.473, 21.0], [-2.288, 9.419, 22.592], [-2.291, 9.42, 18.501], [-4.238, 9.42, 19.72], [-2.282, 7.468, 19.711], [-4.243, 7.495, 16.855], [-4.236, 11.372, 20.999], [-2.286, 13.314, 22.592], [-2.285, 13.323, 18.5], [-4.244, 13.325, 19.712], [-2.289, 11.368, 19.719], [-4.229, 11.343, 16.855], [-3.183, 4.537, 13.994], [-0.645, 3.285, 14.076], [1.883, 1.939, 13.838], [-5.266, 2.602, 13.99], [-2.531, 1.306, 13.838], [-0.003, -0.044, 14.073], [-3.574, 6.173, 11.669], [-0.975, 4.873, 11.669], [1.624, 3.574, 11.669], [-5.523, 4.223, 11.669], [-2.924, 2.924, 11.669], [-0.325, 1.624, 11.669], [0.0, 0.0, 9.264], [-5.198, 2.599, 9.264], [-2.599, 1.3, 9.264], [1.949, 1.949, 9.264], [-3.249, 4.548, 9.264], [-0.65, 3.249, 9.264], [-0.325, 1.624, 7.0], [-5.523, 4.223, 7.0], [-2.924, 2.924, 7.0], [1.624, 3.574, 7.0], [-3.574, 6.173, 7.0], [-0.975, 4.873, 7.0]]}, "structure_after_dft": {"cell_A": [[3.898, 3.898, 0.0], [-7.797, 3.898, 0.0], [0.0, 0.0, 29.597]], "symbols": ["Bi", "Br", "Bi", "O", "O", "Br", "Bi", "Br", "Bi", "O", "O", "Br", "Bi", "Br", "Bi", "O", "O", "Br", "Nb", "Nb", "Nb", "Nb", "Nb", "Nb", "Nb", "Nb", "Nb", "Nb", "Nb", "Nb", "Nb", "Nb", "Nb", "Nb", "Nb", "Nb", "Nb", "Nb", "Nb", "Nb", "Nb", "Nb"], "positions_A": [[-8.134, 11.372, 20.914], [-6.185, 13.321, 22.488], [-6.185, 13.321, 18.428], [-8.135, 13.312, 19.633], [-6.188, 11.382, 19.64], [-8.132, 11.371, 16.59], [-4.243, 7.472, 20.908], [-2.289, 9.422, 22.485], [-2.291, 9.412, 18.417], [-4.236, 9.422, 19.65], [-2.283, 7.463, 19.64], [-4.253, 7.476, 16.796], [-4.228, 11.372, 20.908], [-2.285, 13.321, 22.485], [-2.283, 13.332, 18.418], [-4.235, 13.33, 19.634], [-2.287, 11.371, 19.638], [-4.219, 11.368, 16.797], [-3.169, 4.561, 13.996], [-0.654, 3.24, 14.09], [1.881, 1.934, 13.878], [-5.28, 2.583, 13.995], [-2.531, 1.313, 13.877], [0.005, 0.008, 14.091], [-3.574, 6.173, 11.714], [-0.975, 4.873, 11.714], [1.624, 3.574, 11.714], [-5.523, 4.223, 11.714], [-2.924, 2.924, 11.714], [-0.325, 1.624, 11.714], [0.0, 0.0, 9.345], [-5.198, 2.599, 9.345], [-2.599, 1.3, 9.345], [1.949, 1.949, 9.345], [-3.249, 4.548, 9.345], [-0.65, 3.249, 9.345], [-0.325, 1.624, 7.086], [-5.523, 4.223, 7.086], [-2.924, 2.924, 7.086], [1.624, 3.574, 7.086], [-3.574, 6.173, 7.086], [-0.975, 4.873, 7.086]]}}, {"contact_thickness": "5 planes", "contact_strains": [0.0247, -0.0339], "area_A2": 45.59, "weight": 0.5, "values": {"electron_barrier_eV": -0.752, "hole_barrier_eV": 3.746, "work_function_of_slab_underside_eV": 4.685, "vacuum_level_change_on_adding_sheet_eV": -0.465, "rigid_work_of_separation_J_per_m2": 0.697, "spacing_between_outer_planes_A": 2.734}, "largest_force_eV_per_A": 0.027, "structure_from_learned_potential": {"cell_A": [[3.898, 3.898, 0.0], [-7.797, 3.898, 0.0], [0.0, 0.0, 31.962]], "symbols": ["Bi", "Br", "Bi", "O", "O", "Br", "Bi", "Br", "Bi", "O", "O", "Br", "Bi", "Br", "Bi", "O", "O", "Br", "Nb", "Nb", "Nb", "Nb", "Nb", "Nb", "Nb", "Nb", "Nb", "Nb", "Nb", "Nb", "Nb", "Nb", "Nb", "Nb", "Nb", "Nb", "Nb", "Nb", "Nb", "Nb", "Nb", "Nb", "Nb", "Nb", "Nb", "Nb", "Nb", "Nb"], "positions_A": [[-8.141, 11.371, 23.366], [-6.191, 13.315, 24.962], [-6.191, 13.32, 20.875], [-8.133, 13.314, 22.076], [-6.198, 11.372, 22.074], [-8.132, 11.373, 18.998], [-4.246, 7.471, 23.365], [-2.294, 9.418, 24.958], [-2.296, 9.419, 20.867], [-4.243, 9.419, 22.086], [-2.287, 7.466, 22.077], [-4.25, 7.493, 19.217], [-4.242, 11.371, 23.364], [-2.292, 13.313, 24.956], [-2.29, 13.321, 20.866], [-4.249, 13.324, 22.077], [-2.294, 11.367, 22.084], [-4.234, 11.342, 19.22], [-3.186, 4.536, 16.356], [-0.647, 3.283, 16.434], [1.887, 1.938, 16.202], [-5.264, 2.6, 16.352], [-2.536, 1.305, 16.201], [-0.001, -0.045, 16.431], [-3.574, 6.173, 14.045], [-0.975, 4.873, 14.045], [1.624, 3.574, 14.045], [-5.523, 4.223, 14.045], [-2.924, 2.924, 14.045], [-0.325, 1.624, 14.045], [0.0, 0.0, 11.647], [-5.198, 2.599, 11.647], [-2.599, 1.3, 11.647], [1.949, 1.949, 11.647], [-3.249, 4.548, 11.647], [-0.65, 3.249, 11.647], [-0.325, 1.624, 9.255], [-5.523, 4.223, 9.255], [-2.924, 2.924, 9.255], [1.624, 3.574, 9.255], [-3.574, 6.173, 9.255], [-0.975, 4.873, 9.255], [-0.65, 3.249, 7.0], [1.949, 1.949, 7.0], [-3.249, 4.548, 7.0], [-2.599, 1.3, 7.0], [0.0, 0.0, 7.0], [-5.198, 2.599, 7.0]]}, "structure_after_dft": {"cell_A": [[3.898, 3.898, 0.0], [-7.797, 3.898, 0.0], [0.0, 0.0, 31.962]], "symbols": ["Bi", "Br", "Bi", "O", "O", "Br", "Bi", "Br", "Bi", "O", "O", "Br", "Bi", "Br", "Bi", "O", "O", "Br", "Nb", "Nb", "Nb", "Nb", "Nb", "Nb", "Nb", "Nb", "Nb", "Nb", "Nb", "Nb", "Nb", "Nb", "Nb", "Nb", "Nb", "Nb", "Nb", "Nb", "Nb", "Nb", "Nb", "Nb", "Nb", "Nb", "Nb", "Nb", "Nb", "Nb"], "positions_A": [[-8.139, 11.371, 23.27], [-6.19, 13.321, 24.846], [-6.19, 13.321, 20.78], [-8.139, 13.311, 21.988], [-6.193, 11.383, 21.994], [-8.136, 11.371, 18.939], [-4.247, 7.471, 23.264], [-2.294, 9.421, 24.841], [-2.296, 9.412, 20.772], [-4.24, 9.422, 22.007], [-2.288, 7.461, 21.994], [-4.265, 7.474, 19.146], [-4.234, 11.372, 23.264], [-2.289, 13.321, 24.841], [-2.287, 13.331, 20.772], [-4.24, 13.33, 21.989], [-2.291, 11.371, 21.993], [-4.217, 11.368, 19.149], [-3.175, 4.56, 16.35], [-0.658, 3.239, 16.436], [1.881, 1.942, 16.247], [-5.275, 2.584, 16.348], [-2.532, 1.306, 16.245], [0.008, 0.009, 16.437], [-3.574, 6.173, 14.071], [-0.975, 4.873, 14.071], [1.624, 3.574, 14.071], [-5.523, 4.223, 14.071], [-2.924, 2.924, 14.071], [-0.325, 1.624, 14.071], [0.0, 0.0, 11.706], [-5.198, 2.599, 11.706], [-2.599, 1.3, 11.706], [1.949, 1.949, 11.706], [-3.249, 4.548, 11.706], [-0.65, 3.249, 11.706], [-0.325, 1.624, 9.346], [-5.523, 4.223, 9.346], [-2.924, 2.924, 9.346], [1.624, 3.574, 9.346], [-3.574, 6.173, 9.346], [-0.975, 4.873, 9.346], [-0.65, 3.249, 7.086], [1.949, 1.949, 7.086], [-3.249, 4.548, 7.086], [-2.599, 1.3, 7.086], [0.0, 0.0, 7.086], [-5.198, 2.599, 7.086]]}}], "notes_on_the_results": {"notes": ["in the slab's own method the sheet's conduction edge lies at −0.58 eV from the Fermi level, so with 0.1 eV of smearing electrons enter that band and hold the Fermi level there; the electron barrier uses HSE06's edge with its spin–orbit shift, which lies at −0.18 eV from that one", "a negative electron barrier means that there is none, and its size is overstated, by up to 0.18 eV, since in the slab's own method, which has no spin–orbit coupling, that band begins to fill so much later", "some of the sheet's atoms lie about a bond's length from the contact's, so mixed states may lie in its gap"]}, "run_times": ["starting structure from the learned potential PET-MAD, 2 runs (42 to 48 atoms): 33 to 39 s each on 16 vCPUs (AMD EPYC).", "r²SCAN+rVV10 relaxation in our DFT code, 2 runs (42 to 48 atoms): 117 to 197 s each on 16 vCPUs (AMD EPYC, Intel Xeon).", "r²SCAN+rVV10 single point in our DFT code, 2 runs (42 to 48 atoms): 104 to 140 s each on 16 vCPUs (AMD EPYC).", "r²SCAN+rVV10 single points on the whole and its two parts in our DFT code, 2 runs (42 to 48 atoms): 76 to 93 s each on 16 vCPUs (AMD EPYC).", "HSE06 run on the free sheet of BiOBr for its spin–orbit shifts, without the coupling, started from r²SCAN, in our DFT code (6 atoms): 557 s on 16 vCPUs (Intel Xeon).", "HSE06 run on the free sheet of BiOBr for its spin–orbit shifts, with the coupling, started from r²SCAN, in our DFT code (6 atoms): 3,389 s on 16 vCPUs (Intel Xeon)."]}